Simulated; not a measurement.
{"formula": "Ti3Sb", "space_group": "Pm-3n", "property": "optical response and colour of a metal", "method": {"name": "r²SCAN", "program": "dft", "known_error": "In our tests on 21 metals, its reflectance near 633 nm missed the measured one by 4 percentage points in the median, but by 19 to 28 in copper, TiN and AuAl₂, and in an earlier test by 38 in VN."}, "notes": ["The spectrum is that of independent particles, without local fields or spin–orbit coupling. The free electrons' damping isn't calculated, but taken as 0.1 eV. The transitions between bands are smeared by 0.1 eV, and their lifetimes, which would smooth peaks and dips, are left out.", "A reflectance is a flat surface's at normal incidence, and the colour is that of its mirror reflection in daylight. They and ε are means over polarisations. The film is free-standing and has that mean ε, and the sunlight is AM1.5G. The sphere is far smaller than the wavelength, and a value for a range is a mean over photon energy.", "These are the figures of the magnetic order that is given, and can change much with that order. The plasma energy and colour can be far off if the moments are false.", "The lowest plasmon is taken as the first energy at which ε₁ rises through zero with an ε₂ under 2, or under 5 if that zero is sharp. The strongest peak of energy loss can lie far higher. Over 8 eV ε₁ often grazes zero, so the plasmon can be many eV wide, and another zero could have counted. Its energy hasn't been tested against measurement.", "The remaining notes are on the crystal's structure and ground state.", "r²SCAN can give a metal moments that are too large, or that the real one lacks, and can choose the wrong order."], "caution": "The crystal's structure or ground state is in some doubt; see the notes after the results.", "structure": {"cell": {"a": 5.227}, "sites": [["Ti", "6c", 0.25, 0, 0.5], ["Sb", "2a", 0, 0, 0]], "relaxed_in": "r²SCAN", "starting_structure": "a measured one from the Crystallography Open Database"}, "values": {"unscreened_plasma_energy_of_free_electrons_eV": 2.84, "lowest_plasmon_eV": 17.86, "interband_onset_eV": null, "reflectance_percent": {"450 nm": 48, "550 nm": 57, "633 nm": 59, "650 nm": 59}, "permittivity_at_633_nm": {"ε1": -3.6, "ε2": 24}, "interband_ε2": {"0.5 eV": 60, "0.75 eV": 55, "1 eV": 42, "1.25 eV": 31, "1.5 eV": 30, "2 eV": 23, "3 eV": 11, "5 eV": 7.2}, "plasmonic_quality_−ε1/ε2_at_633_nm": 0.15, "colour_CIELAB": {"L*": 80, "a*": -1, "b*": 9, "C*": 9}, "sunlight_absorbed_by_an_opaque_piece_percent": 42, "daylight_through_a_10_nm_film_percent": 24, "absorption_of_a_small_sphere_in_water_um2_per_um3": {"400 to 700 nm": 18, "700 to 1350 nm": 4.4}, "mean_interband_ε2_from_800_to_2500_nm": 42}, "ground_state": {"method": "r²SCAN", "program": "dft", "energy_above_hull_meV_per_atom": 0, "magnetic_order": "ferromagnetic"}, "notes_on_the_results": {"notes": ["The mean ε₁ first rises through zero at 0.36 eV, but with an ε₂ of 62 that is too damped to count as a plasmon. The lowest zero that is sharp, or has little loss, is the plasmon at 17.86 eV.", "Up to 8 eV, the mean ε₂ of the transitions between bands has a local peak of 9.5 at 5.8 eV. It is already over 1 at 0.3 eV, the lowest energy that is looked at, so no onset is given. A clear window, in which it stays under 1 just above the plasmon, is looked for only where the plasmon lies under 5 eV.", "The absorption of a small sphere of it in water has no strong, clear peak between 0.5 and 5 eV, but rises to 57 μm² per μm³ by 5 eV. The sphere's plasmon needs ε₁ near −3.5 and a small ε₂.", "The remaining notes are on the crystal's structure and ground state.", "Learned potentials relaxed some other structures of this formula and put them higher, and DFT didn't calculate them, so one may still be lower."]}, "run_times": {"this_property": ["r²SCAN single point with independent-particle optics (8 atoms, 864 k-points, 73 empty bands, spin-polarised): 8.2 min on 4 vCPUs (AMD EPYC)."]}}